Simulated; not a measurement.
{"step": "Cu(P(CH3)3)(Cp)* → Cu(P(CH3)3)* + (Cp)*", "covered_by": "H*, 30 in the cell, or 16.4 a nm²", "abbreviations": {"Cp": "cyclopentadienyl, C5H5"}, "face": "θ-CuAl₂(001)", "about": "Part of a network of reactions for the thermal atomic layer deposition of CuAl2 on itself. The slab was cut from the crystal at rev-vdW-DF2's lattice (a = 6.044, c = 4.870 Å), and is 7.1 Å thick, with its lowest 55% of atoms held and Al outermost. In rev-vdW-DF2 it had the lowest surface energy of 29 endings of 9 low-index faces that aren't polar, each in its smallest cell, at chemical potentials midway between those of the film's equilibria with its two neighbouring solids. In rev-vdW-DF2's tests of this slab with Cl, CO and an adatom, a finer k-mesh than the energies' moved an energy of adsorption by up to 0.07 eV (5.8%), a wider cell (where the site was the same) by 0.02 eV (1.8%), and more held layers by 0.10 eV (8.0%), where the percentages are of those energies' mean size. The film is taken to be this form of the crystal, though it may grow in another, or be amorphous.", "method": "Plane-wave PAW DFT in our DFT code. rev-vdW-DF2 made the structures and vibrations, from starts that learned potentials proposed, and r²SCAN+rVV10, optB88-vdW and RPBE are single points on those structures. optB88-vdW is close kin to rev-vdW-DF2, so their agreement shows little. RPBE has no dispersion, so it binds large fragments too weakly, to the slab and to each other. A star marks what is adsorbed. Energies are electronic, with no zero-point energy unless they say so. PET-MAD ran with D3 dispersion. The slab is Al80Cu30, with its lowest 60 atoms held, in a cell of 1.83 nm² by 27.5 Å, with a dipole correction. Its k-mesh is 2×2 shifted for structures and 3×3 for energies, which are extrapolated from a Gaussian smearing of 0.2 eV. Each energy had a search for lower electronic states. rev-vdW-DF2's also tested for a magnet, and the other methods have spin only where it found one. In a bond or a structure the slab's atoms are marked (s) and the layer's (l), and z is from the slab's highest atom under the layer alone. Atoms count as bonded within 1.22 times the sum of their covalent radii plus 0.1 Å, and hollows of different stacking aren't told apart. Wavenumbers are with the slab held still, so by the reduced mass the stretch of a bond to one of its atoms is too low, by up to about half where that atom is much the lighter. The layer is held still too, so the stretch of a heavy atom's bond to one of its light atoms can be several times too low. The layer's copies are spectators, and whatever the equation names is added to them. Every structure has that same count, which stay whole on the slab but are arranged anew, and its energy is taken against the layer alone, as its own search arranged it, which needn't be the lowest way. What is added can squeeze the spectators into the rest of a small cell, which can cost more than on a wide face at this coverage. Only a metal atom that is added, bare or in a complex, may bond to spectators, and not if one of its ligands is their like. Any other bond to one counts as another species, and so as another step. Whether such a layer would form, or last at a process's temperature, isn't tested here. Each reactant and product is at its lowest found, in a cell of its own with the whole layer. But Cu(P(CH3)3)(Cp)* was sought by landing the free molecule, so a lower form may lie behind a barrier. A path may pass through such a form, and the values still count from the given one.", "the_layer_alone_in_rev-vdW-DF2": {"copies_by_their_bonds": {"H to 1 Al": 14, "H to 2 Al": 14, "H to 1 Al and 1 Cu": 2}, "copies_under_a_slab_atom": 4, "it_rebuilds_the_face": "It moves atoms of the slab by up to about 1.4 Å."}, "search": "The learned potential PET-MAD began 32 scans, tried tops in 64 further arrangements of the spectators, and refined the lowest. DFT tried 3 of its lowest paths, and a lower one may exist. Moves between sites, of the spectators too, are taken to be faster than the step.", "known_errors": ["Against 15 barriers of small molecules on Ru, Rh, Ir and NiAl, derived from measurements (three are those of functionals that match molecular beams, one of them RPBE), the mean absolute error was 0.41 eV (46% of the mean size) in rev-vdW-DF2, 0.50 (55%) in r²SCAN+rVV10, 0.35 (39%) in optB88-vdW and 0.16 (18%) in RPBE. On average rev-vdW-DF2 put the 7 from the gas 0.56 eV (77%) too low, the 5 splittings on the surface 0.29 eV (31%) too low and the 3 recombinations 0.28 eV (22%) too high. In rev-vdW-DF2, 29 differences between them of over 0.2 eV (0.87 on average) were 58% off, and 86% had the right sign. So rev-vdW-DF2 missed our pass mark (0.2 eV and 25%, with differences under 50% off and 85% right in sign). RPBE met it. Trends between faces are barely tested. No measured case had a halogen, a precursor or a large ligand, or was on Mo or a silicide.", "In all 26 whole reactions that were checked against tabulated enthalpies (of metal halides, carbonyls and RuO₄), all four methods put the way from the gaseous precursor to the film too far uphill, by a mean 1.6 to 1.9 eV a molecule (47% to 57% of the mean size). Their spread doesn't show this error, and how it's shared among the steps is unknown.", "That check is of clean faces. Among spectators only two values were checked, water's binding among O on Ru and CO's barrier to burning among O on Rh (with 0.44 of a layer, against the measured 0.5), and the mean absolute error was 0.18 eV (20% of the mean size) in rev-vdW-DF2, 0.33 (37%) in r²SCAN+rVV10, 0.18 (21%) in optB88-vdW and 0.27 (30%) in RPBE. These are too few for a pass.", "A lower arrangement may exist. A fragment that is no step's reactant has seldom had such a start.", "Of 161 random states and tops on covered faces, a search twice as long from another seed found one lower by over 0.1 eV for 29 (18%), by 1.12 eV at most, and only a higher one for 25. It found one for 1 of the 2 that had none.", "In 14 random cases with no spin in the narrower cells, VASP's r²SCAN+rVV10 gave the saddles' heights over their two ends within 0.008 eV of this program's on average (1.0% of their mean size), and 0.04 eV at worst."], "outcome": "The top is a saddle that was converged on DFT's forces, with a negative curvature along its mode. DFT relaxations from its two sides gave the structures before and after it. Those could stop at 0.05 eV/Å, so either may be a shelf and no true minimum.", "top_above_the_reactants_eV": {"covered": {"rev-vdW-DF2": 0.29, "optB88-vdW": 0.18}, "clean": {"rev-vdW-DF2": 0.04, "r²SCAN+rVV10": 0.06, "optB88-vdW": 0.03, "RPBE": 0.01}}, "top_above_the_free_molecule_eV": {"covered": {"rev-vdW-DF2": -0.61, "r²SCAN+rVV10": -0.86, "optB88-vdW": -0.78, "RPBE": 0.43, "range": "1.29 eV, 193% of their mean size (0.25 eV without RPBE)", "signs": "differ, but only by RPBE's"}, "clean": {"rev-vdW-DF2": -1.73, "r²SCAN+rVV10": -1.72, "optB88-vdW": -1.91, "RPBE": -0.46}}, "rise_of_the_top_from_the_clean_face_eV": {"rev-vdW-DF2": 1.12, "r²SCAN+rVV10": 0.86, "optB88-vdW": 1.13, "RPBE": 0.89, "range": "0.27 eV, 27% of their mean size (0.27 eV without RPBE)", "signs": "agree"}, "rates": {"about": "By transition-state theory, at kT/h over the highest in free energy of the top and the two sides, with no tunnelling, diffusion or count of equivalent paths. Where two fragments meet, a constant is per site, and is to be multiplied by both coverages. The adsorbate's atoms vibrate harmonically on a rigid slab, with imaginary modes and those under 50 cm⁻¹ raised to that, which understates the entropy of what is loosely bound. They leave out the layer's own vibrations and the entropy of its arrangements. The products apart have no energy here, so no rise to them is counted.", "°C": [200, 300, 400], "forward": {"rev-vdW-DF2_zero_point_change_to_the_top_eV": -0.08, "rev-vdW-DF2_prefactor_over_the_top_at_300_°C_per_s": "1.3e+14", "log10_rate_constant_per_s": {"rev-vdW-DF2": [11.7, 12.2, 12.6], "r²SCAN+rVV10": [12.1, 12.6, 12.9], "optB88-vdW": [12.9, 13.1, 13.1], "RPBE": [13.0, 13.1, 13.1], "range": [1.3, 0.9, 0.5], "range_without_RPBE": [1.2, 0.9, 0.5]}}, "from_the_gas": {"about": "Of an ideal gas that is trapped at every collision, and then either leaves or takes this step, on 15 sites a nm². It assumes a free way to where the path begins, which may be a ready hole in the layer, so the real chance may be orders of magnitude lower.", "collisions_per_site_and_s_at_10_Pa": [5600.0, 5100.0, 4700.0], "log10_chance_per_collision_if_the_way_in_is_free": {"rev-vdW-DF2": [0.0, -0.2, -0.5], "r²SCAN+rVV10": [0.0, 0.0, 0.0], "optB88-vdW": [0.0, 0.0, -0.1], "RPBE": [-16.9, -14.9, -13.5], "range": [16.9, 14.9, 13.5], "range_without_RPBE": [0.0, 0.2, 0.5]}}}, "in_rev-vdW-DF2": {"apart": {"Cu(P(CH3)3)(Cp)*": "Cu to 3 Al; C to 1 Al; Cu to a spectator's H"}, "along_the_path": {"before": {"eV_against_the_top_on_the_structures_mesh": -0.26, "parting_Cu1–C17_Å": 2.15, "bonded": "no bond to the slab; Cu to a spectator's H (×2)"}, "top": {"eV_against_the_top_on_the_structures_mesh": 0.0, "parting_Cu1–C17_Å": 2.87, "bonded": "Cu to 2 Al; Cu to a spectator's H (×3)"}, "after": {"eV_against_the_top_on_the_structures_mesh": -0.21, "parting_Cu1–C17_Å": 4.06, "bonded": "Cu to 3 Al; Cu to a spectator's H (×3)"}}, "at_the_top": {"bonds_to_the_slab_Å": {"Cu1–Al(s)": [2.58, 2.79]}, "own_bonds_Å": {"Cu1–P6": 2.25, "C2–P6": 1.83, "P6–C7": 1.82, "P6–C11": 1.83, "C15–C17": 1.41, "C17–C19": 1.46, "C19–C21": 1.37, "C15–C23": 1.4, "C21–C23": 1.46}, "bader_charge_e": 0.43, "bader_charges_e": {"Cu1": 0.32, "C2": -0.54, "P6": 1.59, "C7": -0.55, "C11": -0.54, "C15": -0.06, "C17": -0.08, "C19": -0.05, "C21": -0.06, "C23": -0.06}, "work_function_eV": {"the_layer_alone": 5.38, "with_it": 4.67}, "moment_of_the_cell_μB": 0.8, "wavenumbers_cm-1": "12 37 52 54 63 77 81 89 105 107 119 146 157 187 190 205 213 224 247 257 334 429 522 550 656 670 697 718 727 769 778 809 828 834 851 865 907 939 942 942 965 1000 1048 1115 1181 1250 1263 1270 1288 1354 1370 1395 1403 1406 1411 1414 1425 1485 2937 2941 2944 3015 3023 3025 3031 3035 3048 3105 3112 3123 3134 3141", "to_the_nearest_spectators_Å": ["Cu1–H(l) 1.65", "Cu1–H(l) 1.66", "Cu1–H(l) 1.75"], "structure_Å": "Cu1 0.00 0.00 1.30; C2 -0.61 3.10 2.52; H3 0.21 3.48 1.89; H4 -1.54 3.11 1.93; H5 -0.73 3.77 3.39; P6 -0.21 1.39 3.05; C7 -1.50 1.02 4.29; H8 -2.48 1.00 3.79; H9 -1.31 0.02 4.71; H10 -1.49 1.77 5.09; C11 1.31 1.64 4.02; H12 1.60 0.69 4.49; H13 2.12 1.97 3.35; H14 1.16 2.41 4.79; C15 1.19 -1.94 4.21; H16 2.24 -1.69 4.28; C17 0.49 -2.25 3.02; H18 0.95 -2.37 2.04; C19 -0.88 -2.61 3.37; H20 -1.65 -2.91 2.67; C21 -1.00 -2.52 4.74; H22 -1.89 -2.74 5.33; C23 0.29 -2.11 5.27; H24 0.52 -1.99 6.33; Al(s) -1.19 -0.97 -0.77; Al(s) 1.86 -0.12 -0.77; H(l) 1.60 0.04 0.90; H(l) -1.17 -1.11 0.94; H(l) -0.72 0.99 0.04"}}, "notes": ["Where a top lies below the reactants or the products, the barrier is only the rise to the higher of those.", "In RPBE the reactant lies above the free molecule at this structure, so barriers and rates from that state mean little there."], "doubts": ["The barrier to getting through the layer from the gas has no estimate here, and may be what limits this step.", "Some of these results are doubtful; see the notes after them."], "notes_on_the_results": {"doubts": ["Cu(P(CH3)3)(Cp)*, with the layer, moves an atom of the slab by about 1.37 Å, so it doesn't simply lie on the face as that was cut.", "On a rigid slab the saddle has no imaginary mode, so its lowest one is left out of the rates.", "The top, with the layer, moves an atom of the slab by about 1.39 Å, so it doesn't simply lie on the face as that was cut."]}, "run_times": ["a search for a fragment's layers with the learned potential PET-MAD (153 atoms): 3,264 s on 16 vCPUs (AMD EPYC).", "anneals by molecular dynamics, and relaxations with a learned potential, and not DFT (140 atoms): 100 s on one shared H100.", "relaxations with a learned potential, and not DFT (140 atoms): 2 s on one shared H100.", "rev-vdW-DF2 relaxation of a slab in our DFT code, 4 runs (140 atoms): 81 to 135 s each on 16 vCPUs (AMD EPYC, Intel Xeon).", "rev-vdW-DF2 single point on a slab in our DFT code, with a search for lower electronic states, 3 runs (140 atoms): 38 to 263 s each on 16 vCPUs (AMD EPYC, Intel Xeon).", "a search for a fragment's poses with the learned potential PET-MAD (134 atoms): 1,659 s on 16 vCPUs (Intel Xeon).", "a search for a step's saddles with the learned potential PET-MAD, 2 runs (134 to 164 atoms): 1,761 to 2,379 s each on 16 vCPUs (AMD EPYC).", "a search for a fragment's poses among spectators with the learned potential PET-MAD (164 atoms): 3,217 s on 16 vCPUs (AMD EPYC).", "rev-vdW-DF2 search for a saddle and its ends in our DFT code, with the learned potential PET-MAD choosing the steps (164 atoms): 4,284 s on 16 vCPUs (Intel Xeon).", "r²SCAN+rVV10 single point on a slab in our DFT code, with a search for lower electronic states (140 atoms): 172 s on 16 vCPUs (AMD EPYC).", "optB88-vdW single point on a slab in our DFT code, with a search for lower electronic states (140 atoms): 75 s on 16 vCPUs (AMD EPYC).", "RPBE single point on a slab in our DFT code, with a search for lower electronic states (140 atoms): 55 s on 16 vCPUs (AMD EPYC).", "rev-vdW-DF2 single point on a slab in our DFT code, with a search for lower electronic states (164 atoms): 523 s on 32 vCPUs (AMD EPYC).", "r²SCAN+rVV10 single point on a slab in our DFT code, with a search for lower electronic states (164 atoms): 263 s on 32 vCPUs (AMD EPYC).", "optB88-vdW single point on a slab in our DFT code, with a search for lower electronic states (164 atoms): 333 s on 32 vCPUs (AMD EPYC).", "RPBE single point on a slab in our DFT code, with a search for lower electronic states (164 atoms): 127 s on 32 vCPUs (AMD EPYC).", "rev-vdW-DF2 force constants of an adsorbate by finite differences in our DFT code, 4 runs (164 atoms): 1,528 to 5,576 s each on 16 vCPUs (AMD EPYC, Intel Xeon)."]}